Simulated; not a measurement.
{"formula": "Ta2Au", "space_group": "I4/mmm", "property": "electric field gradients and quadrupole couplings", "method": {"name": "r²SCAN", "program": "dft", "known_error": "These runs use's own PAW data, which differ from the ground state's."}, "notes": ["The gradients are for atoms at rest. Vzz is the tensor's principal value of largest size. A coupling is the size of eQVzz/h, for the isotope's tabulated quadrupole moment Q (Stone, IAEA, INDC(NDS)-0833, 2021).", "Spin–orbit coupling is left out, which can move the gradients at and beside Ta and Au. In our tests it moved some heavy elements' by next to nothing, and Bi's in Bi₂Se₃ by over half."], "caution": "Some of these results are doubtful; see the notes after them.", "values": {"sites": {"Ta": {"Vzz_1e21_V_per_m2": -1.51, "asymmetry": 0.0, "isotope": "181Ta", "quadrupole_coupling_size_MHz": 116, "highest_NQR_line_MHz": 24.8}, "Au": {"Vzz_1e21_V_per_m2": -28.1, "asymmetry": 0.0, "Vzz_axis": "along c", "isotope": "197Au", "quadrupole_coupling_size_MHz": 371, "highest_NQR_line_MHz": 186}}}, "structure": {"cell": {"a": 2.818, "c": 13.269}, "sites": [["Ta", "4e", 0, 0, 0.3348], ["Au", "2a", 0, 0, 0]], "relaxed_in": "r²SCAN", "starting_structure": "a calculated one from the Alexandria database"}, "ground_state": {"method": "r²SCAN", "program": "dft", "energy_above_hull_meV_per_atom": 42, "magnetic_order": "none"}, "notes_on_the_results": {"notes": ["By Löwdin's projections in the DFT code, Au's d orbitals hold 9.54 electrons, and dxy + dx²−y² − (dxz + dyz)/2 − dz² is +0.04, with z along the axis of Vzz. These counts move charge from anions to cations, so they compare only between sites with like neighbours, and to about 0.03 electron. A positive imbalance makes Vzz more positive, but uneven p orbitals, which aren't counted, often outweigh it.", "The gradient at Au is less sure than the known error says. Those of linear gold(I) were 11 to 38% too small, and those of square-planar gold(III) up to 1.9 mm/s off, most of all where the measured one is near zero.", "At Ta, a coarser mesh of k-points may change the gradient by up to a quarter, or by 0.04 × 10²¹ V/m² where it is small.", "The remaining notes are on the crystal's structure and ground state.", "Another structure of this formula, one from OQMD in space group Fmmm, lies 10 meV per atom below the crystal."]}, "run_times": {"this_property": ["r²SCAN single point with electric field gradients (3 atoms, 18,816 k-points): 2.2 min on 4 vCPUs (Intel Xeon).", "r²SCAN single point with electric field gradients on a coarser k-mesh as a check (3 atoms, 8,575 k-points): 59 s on 4 vCPUs (Intel Xeon).", "r²SCAN single point (3 atoms, 4,608 k-points): 29 s on 4 vCPUs (Intel Xeon).", "Together these used 15 vCPU-minutes."]}}